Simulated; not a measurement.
{"formula": "Cr4SnSe8", "space_group": "F-43m", "property": "Raman spectrum", "method": {"name": "harmonic modes at Γ, from force constants by displacements in r²SCAN", "program": "The DFT code, with our own scripts for the modes and their symmetries", "known_error": "In our tests on 8 metals, half of 23 measured Raman lines were met within 2.1%, but three were 13 to 15% off."}, "notes": ["Only a few kinds of bond are examined in naming a mode's motion, so it may also stretch others.", "The lines' areas aren't calculated.", "Scattering by magnons is left out.", "The k-points can move a metal's low modes far: in our tests a denser mesh raised one by half in one metal, and made a large imaginary one real in another.", "The values leave out spin–orbit coupling.", "The remaining notes are on the crystal's structure and ground state.", "Without a U, r²SCAN can turn an insulating sulfide or selenide with moments into a metal, as r²SCAN did GaV₄S₈ in our tests, though most such metals had no gap in HSE06 either.", "r²SCAN can give a metal moments that are too large, or that the real one lacks, and can choose the wrong order."], "caution": "Some of these results are doubtful; see the notes after them.", "structure": {"cell": {"a": 10.675}, "sites": [["Cr", "16e", 0.3836, 0.3836, 0.3836], ["Sn", "4a", 0, 0, 0], ["Se", "16e", 0.1392, 0.1392, 0.1392], ["Se", "16e", 0.6156, 0.6156, 0.6156]], "relaxed_in": "r²SCAN", "starting_structure": "a calculated one, made by putting other elements into a structure from the Materials Project or the Crystallography Open Database and relaxing it with the learned potential PET-OMat"}, "values": {"lines_allowed_by_symmetry": 12, "strongest_line_cm-1": null, "strongest_line_percent_of_area": null, "strongest_line_efficiency_1e-9_per_cm_per_sr": null, "total_efficiency_1e-9_per_cm_per_sr": null, "lines": [{"frequency_cm-1": 86, "symmetry": "T2", "kinetic_energy_and_motion": "Se 48%, Sn 41%"}, {"frequency_cm-1": 121, "symmetry": "T2", "kinetic_energy_and_motion": "Se 83%"}, {"frequency_cm-1": 138, "symmetry": "E", "kinetic_energy_and_motion": "Se 83%, Cr 17%"}, {"frequency_cm-1": 143, "symmetry": "E", "kinetic_energy_and_motion": "Se 92%"}, {"frequency_cm-1": 170, "symmetry": "T2", "kinetic_energy_and_motion": "Se 96%"}, {"frequency_cm-1": 172, "symmetry": "A1", "kinetic_energy_and_motion": "Se 93%"}, {"frequency_cm-1": 208, "symmetry": "A1", "kinetic_energy_and_motion": "Se 100%; stretches Sn–Se"}, {"frequency_cm-1": 220, "symmetry": "T2", "kinetic_energy_and_motion": "Se 60%, Sn 37%; stretches Sn–Se"}, {"frequency_cm-1": 227, "symmetry": "E", "kinetic_energy_and_motion": "Cr 74%, Se 26%; stretches Cr–Se"}, {"frequency_cm-1": 252, "symmetry": "T2", "kinetic_energy_and_motion": "Cr 72%, Se 25%; stretches Cr–Se"}, {"frequency_cm-1": 280, "symmetry": "T2", "kinetic_energy_and_motion": "Cr 78%, Se 21%; stretches Cr–Se"}, {"frequency_cm-1": 290, "symmetry": "A1", "kinetic_energy_and_motion": "Cr 93%; stretches Cr–Se"}], "optical_modes_by_where_symmetry_allows_them": {"Raman": "3A1 + 3E", "Raman and infrared": "6T2", "neither Raman nor infrared": "3T1"}}, "ground_state": {"method": "r²SCAN", "program": "dft", "energy_above_hull_meV_per_atom": 5, "magnetic_order": "ferromagnetic", "kind_of_order_is_decided_in_this_method": false}, "notes_on_the_results": {"notes": ["In r²SCAN the crystal has no gap, so any laser would be in resonance.", "A separate calculation of its harmonic spectrum, by frozen waves, found no imaginary mode at its own wavevectors.", "The remaining notes are on the crystal's structure and ground state.", "The magnetic order is undecided, since the lowest states are too close to rank with confidence.", "Spin–orbit coupling takes the ground state's density of states at the Fermi level from 0.14 to 0.00 per eV per atom."]}, "run_times": {"this_property": ["r²SCAN finite-difference Γ-point phonons with their ground state (13 atoms, 7×7×7 k-mesh, spin-polarised): 12 min on 16 vCPUs (Intel Xeon)."]}}